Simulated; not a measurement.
{"formula": "Ti6C4As", "space_group": "Cmcm", "property": "plasma frequency and Fermi velocity", "method": {"name": "r²SCAN", "program": "The DFT code and BoltzTraP2 26.3.1", "known_error": "In our tests on 28 metals, its plasma frequencies missed the measured ones by 13% in the median and were mostly too high, most of all in the magnets Fe and FeSn, at 1.7 and 2.6 times the measured."}, "notes": ["BoltzTraP2 interpolated the bands from 408 irreducible k-points. The sums over the Fermi surface are at 300 K, without spin–orbit coupling. The plasma frequency is Drude's, unscreened. All electrons are taken to have one mean free path λ, which isn't calculated. Correlations that make electrons heavier are left out."], "values": {"plasma_frequency_eV": 2.39, "rms_fermi_velocity_1e5_m_per_s": 3.48, "resistivity_times_mean_free_path_1e-16_ohm_m2": 31.2, "lowest_plasma_frequency_eV": 1.56, "highest_plasma_frequency_eV": 2.76, "resistivity_times_mean_free_path_along_best_axis_1e-16_ohm_m2": 22.1, "resistivity_times_mean_free_path_along_worst_axis_1e-16_ohm_m2": 69.9}, "structure": {"cell": {"a": 3.165, "b": 10.261, "c": 16.1}, "sites": [["Ti", "4a", 0, 0, 0], ["Ti", "4c", 0, 0.1478, 0.25], ["Ti", "8f", 0, 0.2744, 0.5771], ["Ti", "8f", 0, 0.4641, 0.1497], ["C", "8f", 0, 0.0913, 0.123], ["C", "8f", 0, 0.3612, 0.0404], ["As", "4c", 0, 0.8377, 0.25]], "relaxed_in": "r²SCAN", "starting_structure": "a calculated one from the Alexandria database"}, "ground_state": {"method": "r²SCAN", "program": "dft", "energy_above_hull_meV_per_atom": 0, "magnetic_order": "none"}, "notes_on_the_results": {"notes": ["The plasma frequency is 2.76 eV along a, 2.65 along b and 1.56 along c, with a root mean square of 2.39. On their own k-mesh, these sums have 0.21 states per eV and atom at the Fermi level.", "The resistivity times λ is 22.1 × 10⁻¹⁶ Ω m² along a, 27.3 along b and 69.9 along c, with a harmonic mean of 31.2."]}, "run_times": {"this_property": ["r²SCAN single point with band energies, 5 runs (22 atoms, 216 k-points): from 19 s (bands at 72 k-points) to 50 s (bands at 320 k-points) on 16 vCPUs (AMD EPYC), summing to 2.8 min.", "BoltzTraP2, band interpolation and Boltzmann transport, 3 runs (22 atoms, 9 bands): from 2 s (72 irreducible k-points) to 4 s (408 irreducible k-points) on 4 vCPUs, summing to 8 s.", "Together these used 45 vCPU-minutes."]}}